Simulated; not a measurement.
{"formula": "Fe6RhIr", "space_group": "P4/mmm", "property": "relaxed structure and formation energy", "method": {"name": "r²SCAN", "program": "dft", "known_error": "On magnetic metals in our tests, it missed measured formation enthalpies by 0.08 eV per atom and volumes by 2% on average. Its competing phases and elements may have used any of our builds. Put on one zero, their energies agreed within 0.13 meV per atom in nine of ten, but about one magnetic run in fifty ended in another state."}, "notes": ["A learned potential took the relaxation's first steps, and DFT finished it. No distortion of lower symmetry was looked for, except any that an order of spins or orbitals brings, so the crystal may be unstable against one.", "The values with spin–orbit coupling rest on a further run, with no atom moved and the spins started along c. All the others leave it out.", "The hull is built from a list of measured and predicted phases of these elements, in the same method. Most of those were relaxed by a learned potential and then loosely by DFT, which in a few left the potential's cell as it was.", "In our tests the cohesive energies of 22 transition metals missed by 0.4 eV per atom on average, and a compound carries its elements' errors in proportion.", "The states at the Fermi level are averaged over about 0.1 eV.", "A label such as Fe1 counts that element's sites, in the structure's order.", "The formation energy is relative to ferromagnetic bcc Fe, fcc Rh and fcc Ir.", "Our list of phases has no other structure of this formula, so none was compared.", "r²SCAN puts the magnetic metals Cr, Fe and Co too low in energy beside many of their compounds, so one that has been made can seem unstable, most of all where that element is among its competing phases. In our tests, the formation energies of CoSb, Co₂P, Zr₂Co, HfCo₂, FeGe, FeSi and Cr₃Si lay about 0.1 to 0.2 eV per atom above measured ones, but those of Pt's alloys with Cr or Fe (CrPt₃, FePt, FePt₃ and Fe₃Pt) lay about as far below.", "The magnetic orders were compared without spin–orbit coupling, which is strong on Rh and Ir, and can change which is lowest.", "r²SCAN can give a metal moments that are too large, or that the real one lacks, and can choose the wrong order."], "values": {"formation_energy_eV_per_atom": -0.156, "energy_above_hull_meV_per_atom": 8, "cohesive_energy_eV_per_atom": 5.23, "band_gap_eV": 0.0, "states_at_fermi_level_per_eV_per_atom": 0.31, "unenhanced_sommerfeld_coefficient_mJ_per_K2_per_mol_of_atoms": 0.74, "density_g_per_cm3": 10.31, "volume_Å3_per_atom": 12.69, "magnetic_order": "ferromagnetic", "kind_of_order_is_decided_in_this_method": true, "net_moment_μB_per_formula_unit": 19.21, "formation_energy_with_spin_orbit_eV_per_atom": -0.155, "band_gap_with_spin_orbit_eV": 0.0, "states_at_fermi_level_with_spin_orbit_per_eV_per_atom": 0.33, "dimensions_of_bonding": 3, "is_polar": false, "nearest_neighbours_Å": {"Fe–Rh": 2.54, "Fe–Fe": 2.55, "Fe–Ir": 2.55}, "neighbours": {"Fe1": "10 Fe (8 at 2.55 and 2 at 2.93 Å), 2 Rh at 2.94 Å and 2 Ir at 2.94 Å", "Fe2": "2 Rh at 2.54 Å, 10 Fe (4 at 2.55, 4 at 2.93 and 2 at 2.95 Å) and 2 Ir at 2.55 Å", "Rh": "12 Fe (8 at 2.54 and 4 at 2.94 Å) and 2 Rh at 2.93 Å", "Ir": "12 Fe (8 at 2.55 and 4 at 2.94 Å) and 2 Ir at 2.93 Å"}, "lowest_mixture_of_other_formulas": [{"formula": "Fe3Ir", "space_group": "P4/mmm", "share_of_atoms": 0.5, "formation_energy_eV_per_atom": -0.164, "structure_is_by_analogy": true}, {"formula": "Fe3Rh", "space_group": "P4/mmm", "share_of_atoms": 0.5, "formation_energy_eV_per_atom": -0.165, "structure_is_from": "Alexandria"}], "energy_above_that_mixture_meV_per_atom": 8}, "structure": {"cell": {"a": 5.885, "c": 2.932}, "sites": [["Fe", "2e", 0, 0.5, 0.5], ["Fe", "4j", 0.2491, 0.2491, 0], ["Rh", "1b", 0, 0, 0.5], ["Ir", "1d", 0.5, 0.5, 0.5]], "relaxed_in": "r²SCAN", "before_relaxation": {"source": "a calculated one from the Alexandria database", "space_group": "P4/mmm", "cell": {"a": 5.902, "c": 2.942}, "sites": [["Fe", "2e", 0, 0.5, 0.5], ["Fe", "4j", 0.2495, 0.2495, 0], ["Rh", "1b", 0, 0, 0.5], ["Ir", "1d", 0.5, 0.5, 0.5]]}}, "run_times": {"relaxation_and_ground_state": ["The learned potential PET-OMat, first guess at the structure, which DFT may not use (8 atoms): 10 s on 4 vCPUs (AMD EPYC).", "r²SCAN single point, 9 runs (8 atoms): from 9 s (80 k-points, spin-polarised) to 30 s (448 k-points, spin-polarised, light settings) on 4 vCPUs (AMD EPYC), summing to 2.2 min.", "r²SCAN single point, 13 runs (spin-polarised): from 8 s (16 atoms, 250 k-points, light settings) to 31 s (16 atoms, 256 k-points, light settings) on 16 vCPUs (AMD EPYC), summing to 3.6 min.", "r²SCAN relaxation, 4 runs (spin-polarised): from 11 s (8 atoms, 400 k-points, 5 steps) to 38 s (16 atoms, 224 k-points, 7 steps) on 16 vCPUs (AMD EPYC), summing to 89 s.", "r²SCAN single point (8 atoms, 448 k-points, spin-polarised, light settings): 4.6 min on 4 vCPUs (AMD EPYC).", "r²SCAN single point with band energies (8 atoms, 882 k-points, bands at 213 k-points, spin-polarised): 20 s on 16 vCPUs (AMD EPYC).", "r²SCAN single point with density of states (8 atoms, 250 k-points, 2,000-point k-mesh for the density of states, spin-polarised): 9 s on 16 vCPUs (AMD EPYC).", "r²SCAN+SOC single point with density of states (8 atoms, 250 k-points, 2,000-point k-mesh for the density of states): 35 s on 16 vCPUs (AMD EPYC).", "Together these used 2.1 vCPU-hours."]}}